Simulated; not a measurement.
{"formula": "ZrSeS", "space_group": "P6_3mc", "property": "one free layer's structure and bands, and the energy to peel it off the crystal", "method": {"name": "r²SCAN+rVV10, with HSE06 for the gap that is marked so", "program": "dft", "known_error": "In our tests its exfoliation energies lay within the wide scatter of measurements for three crystals and 35% under the one measurement for a fourth, the gaps of 11 monolayers were on average a fifth narrower than tunnelling spectra give on a substrate (which itself narrows them), and the ionisation energies of three dichalcogenides were within 0.15 eV of the usual values on a substrate, so that with the narrow gaps their affinities came out 0.4 to 0.6 eV too large, while wide-gap BN's ionisation energy was 1.5 eV too small. Those tests were all without HSE06."}, "notes": ["The layer is polar, so its ionisation energies and affinities are for its lower face and then its upper one, by the heights in its structure.", "The layer's values leave out spin–orbit coupling.", "The shortest contact between the crystal's layers is Se–S.", "The layer was relaxed with about 14 Å of vacuum between its images, keeping its symmetry, and wasn't tested for distortions or unstable vibrations. Its cell is converged to about 0.3% by its stress, with any steps made between relaxations in fixed cells.", "The space group and the ground state are the bulk crystal's, as are the sizes of the errors in the later notes, though their warnings about the method hold for the layer too."], "caution": "Some of these results are doubtful; see the notes after them.", "values": {"exfoliation_energy_meV_per_Å2": 17.3, "exfoliation_energy_meV_per_atom": 70, "layer_band_gap_eV": 1.06, "layer_gap_is_direct": false, "layer_least_direct_gap_eV": 1.58, "layer_valence_top_at": "Γ", "layer_conduction_bottom_at": "M", "layer_band_gap_hse06_eV": 1.47, "layer_ionisation_energy_eV": [6.18, 6.26], "layer_electron_affinity_eV": [5.12, 5.2], "layer_step_in_vacuum_level_eV": 0.08, "layer_magnetic_order": "none", "layer_thickness_between_outermost_nuclei_Å": 3.01, "layer_strain_when_freed_percent": 0.0, "layer_spacing_in_the_crystal_Å": 6.1, "shortest_contact_between_layers_Å": 3.77}, "structure": {"free_layer": {"layer_group_in_its_standard_setting": "p3m1", "cell": {"a": 3.732, "b": 3.732, "gamma": 120.0}, "columns": ["element", "x", "y", "height_Å"], "atoms": [["Zr", 0.0, 0.0, -0.116], ["Se", 0.6667, 0.3333, 1.503], ["S", 0.3333, 0.6667, -1.503]], "relaxed_in": "r²SCAN+rVV10"}, "bulk_crystal": {"cell": {"a": 3.732, "c": 12.207}, "sites": [["Zr", "2b", "1/3", "2/3", 0], ["Se", "2a", 0, 0, 0.1327], ["S", "2b", "1/3", "2/3", 0.3865]], "relaxed_in": "r²SCAN+rVV10", "starting_structure": "a calculated one from the Open Quantum Materials Database"}}, "ground_state": {"method": "r²SCAN+rVV10", "program": "dft", "energy_above_hull_meV_per_atom": 5, "magnetic_order": "none"}, "notes_on_the_results": {"notes": ["Where the edges lie is less sure than the gap, since other valleys may come close.", "In HSE06, by the DFT code, at the same positions and without spin–orbit coupling or a dipole correction, the layer's gap is 1.47 eV, indirect by 0.61 eV. The crystal's gap in HSE06 is 1.40 eV.", "The remaining notes are on the crystal's structure and ground state.", "The crystal's relaxation began in space group Cmc2_1 with 6 atoms in the primitive cell, and ended within 0.03 Å of the higher symmetry of space group P6_3mc.", "At its size, the gap in r²SCAN+rVV10 is typically 20 to 40% too narrow, by our tests, and can be under half the real one."]}, "run_times": {"this_property": ["r²SCAN+rVV10 single point, 5 runs: from 8 s (3 atoms, 81 k-points, cell with vacuum) to 18 s (6 atoms, 243 k-points) on 4 vCPUs, summing to 64 s.", "r²SCAN+rVV10 single point (6 atoms, 243 k-points): 7 s on 16 vCPUs (AMD EPYC).", "r²SCAN+rVV10 relaxation in a fixed cell, 2 runs (3 atoms, 81 k-points, cell with vacuum, 4 steps): 9 to 10 s each on 4 vCPUs (AMD EPYC).", "r²SCAN+rVV10 single point with band energies, 2 runs (3 atoms, 36 k-points, cell with vacuum): 7 s (bands at 11 k-points) and 12 s (bands at 38 k-points) on 4 vCPUs (AMD EPYC).", "HSE06 single point with band energies, 2 runs: 15 s (3 atoms, 98 k-points, bands at 1 k-point, cell with vacuum) and 28 s (6 atoms, 147 k-points, bands at 4 k-points) on 16 vCPUs (AMD EPYC).", "Together these used 20 vCPU-minutes."]}}